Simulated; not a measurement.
{"material": "amorphous Si₄O₅N₂", "defect": "Fe in place of Si", "method": "These results are calculated by density functional theory, in the hybrid HSE06 unless a key names another functional. The film is modelled by 6 periodic cells, with no surface, which were chosen from 32 for a low energy, a wide gap and few dangling bonds. First learned NEP potentials quenched them from the melt at about 4 K/ps and a chosen density, with springs against gas molecules, and the learned PET-MAD-S 1.6 annealed those. r²SCAN then aged each by keeping whichever of over 100 local disturbances lowered it, and r²SCAN+rVV10 relaxed it to zero stress. Plain r²SCAN then relaxed its atoms once more. Each site is a random Si atom of a cell. The film only relaxes about the defect, and isn't melted or annealed with it, so an impurity that was there during growth may be bonded otherwise. Our plane-wave PAW DFT code relaxed each charge at fixed volume and spin, first in r²SCAN (500 eV) from distorted starts and from the neighbouring charges' structures, and then in HSE06 (450 eV) from the best of those, at the k-point (¼, ¼, ¼), with Γ too for the band edges. Spin–orbit coupling and zero-point motion are left out. Charged cells have Kumagai and Oba's correction, and vertical levels that of Gake et al., both in our own code, with the film's dielectric constants from perturbation theory in r²SCAN, at Γ in one to three of its cells.", "known_error": "In our tests, mostly on vacancies, H and main-group guests in oxides and nitrides, a site's thermodynamic level in HSE06 moved by 0.05 eV in VASP at the same structures (root mean square), by 0.2 in a cell four times as large, and by 0.2 with 60% more starts, which moved a mean of six sites by 0.1. Most hardly moved, and a few by 1 eV or more. Those starts moved HSE06's vertical levels by 0.4 eV, and formation energies in both HSE06 and r²SCAN by 0.2, apart from two sites in Si₃N₄. Where we compared them, HSE06's gaps of such cells lay from about 1.5 eV under measured ones (SiO₂ and AlN) to about 1 over (Nb₂O₅), so whether a level near an edge is in a real film's gap isn't settled.", "check_against_measurements": "We found no measured level of an identified defect in an amorphous nitride. In HSE06, eleven vertical levels in amorphous oxides were 0.9 eV from measured absorption, photoemission and detrapping energies (root mean square), which misses our bar of 0.6, though an absorption also has the attraction that these leave out. The error in a change was 1.2 eV, against 2.1 for predicting none. HSE06's thermodynamic levels in two silicate glasses failed against redox potentials in melts: under 80% of pairs were in order, and changes were worse than predicting none. A melt compensates each charge and these cells don't, and the errors follow the defect's charge, by about 1 eV for each unit.", "warnings": ["Some of these results are doubtful; see the notes after them."], "definitions": "A level is the Fermi level at which two relaxed charges are equal in energy, whatever barrier lies between them. A vertical level keeps the atoms of its first charge, and has no attraction between electron and hole. Each method's edges are its own highest filled and lowest empty levels of the same cell with nothing added. They can be tail states, and they and the film's own traps can lie on the miscoordinated atoms that a fast quench leaves. U is the level at which a charge gains an electron less that at which it loses one. It is given only at sites where every carrier is on or beside the defect, and the spin on the Fe changes in both steps with no bond between anions made or broken, so its mean needn't be the difference of the mean levels. A carrier counts as spread if under about half of it lies in a sphere of 15 atoms' volume. So small a cell can't hold a shallow, hydrogen-like state. A state with no unpaired electron is spin-restricted. Each method has its own state of each charge, which is the lowest that it found, except that one with a spread carrier has to be 0.7 eV lower to count, and one with a carrier trapped elsewhere 0.5 eV. Charges that weren't tried can be lower, as the film itself can trap further carriers. A bond is any contact within 0.45 Å of the covalent radii's sum that no third atom bridges at over 80°. Formation energies have the Fermi level at the method's own valence edge, and exchange atoms with bcc Fe and Si. They leave out what the glass itself gained, where undoing the defect shows a gain. If the Fe held all the change, its formal valence would be the charge plus 4. An atom's spin or share is that in its Voronoi cell.", "charges_tried": ["+1", "0", "−1", "−2"], "charges_left_out_as_too_large_for_the_cell": ["−3"], "site": "4 of 6", "place_angstrom": [5.44, 5.73, 11.47], "bonds_of_the_Si_that_was_there_in_r2scan": "O at 1.59, O at 1.62, N at 1.72, N at 1.75 Å", "the_host_cells_atoms_by_number_of_bonds_in_r2scan": {"N": {"3": 20}, "O": {"2": 50}, "Si": {"4": 40}}, "structure_before_relaxing_made_from_the_r2scan_host": {"lattice_angstrom": [[11.634, 0.081, 0.13], [0.072, 10.887, 0.218], [0.131, 0.229, 11.407]], "positions_angstrom": {"N1": [5.5, 7.4, 11.11], "N2": [5.78, 10.94, 4.86], "N3": [0.69, 7.97, 0.64], "N4": [2.12, 9.98, 9.23], "N5": [9.8, 7.62, 12.07], "N6": [10.91, 5.09, 2.33], "N7": [3.94, 0.5, 9.6], "N8": [4.57, 8.75, 9.26], "N9": [9.28, 4.69, 0.34], "N10": [4.95, 4.87, 10.03], "N11": [6.13, 4.45, 7.3], "N12": [11.59, 7.49, 3.46], "N13": [0.51, 0.34, 4.69], "N14": [11.84, 6.14, 11.01], "N15": [1.89, 5.86, 1.93], "N16": [-0.2, 3.01, 0.3], "N17": [7.74, 4.02, 9.64], "N18": [2.92, 6.78, 10.64], "N19": [6.68, 0.52, 10.71], "N20": [10.61, 3.16, 5.19], "O21": [3.92, 6.02, 3.93], "O22": [7.98, 4.08, 4.97], "O23": [8.92, 4.46, 7.3], "O24": [6.73, 4.95, 0.52], "O25": [9.63, 2.28, 8.35], "O26": [8.79, 9.92, 0.2], "O27": [10.57, 6.12, 5.68], "O28": [1.85, 9.17, 4.85], "O29": [2.54, 2.8, 7.56], "O30": [9.46, 2.97, 2.76], "O31": [3.2, 11.35, 3.69], "O32": [6.92, 0.56, 2.13], "O33": [2.06, 4.56, 9.42], "O34": [8.93, 7.74, 4.4], "O35": [6.54, 7.03, 8.44], "O36": [5.43, 2.13, 3.46], "O37": [8.08, 1.61, 4.38], "O38": [3.67, 5.8, 7.96], "O39": [4.35, 5.2, 1.32], "O40": [0.36, 2.37, 2.86], "O41": [11.3, 8.68, 9.73], "O42": [5.16, 6.63, 6.15], "O43": [5.59, 2.44, 9.02], "O44": [0.9, 9.08, 7.18], "O45": [1.57, 0.88, 11.17], "O46": [10.46, 4.46, 9.43], "O47": [3.73, 4.32, 5.83], "O48": [0.88, 5.04, 4.41], "O49": [5.04, 1.81, 0.3], "O50": [1.63, 2.74, 5.1], "O51": [3.3, 9.46, 11.58], "O52": [7.85, 8.63, 2.26], "O53": [4.09, 7.69, 2.33], "O54": [0.49, 4.34, 7.08], "O55": [3.92, 1.74, 5.64], "O56": [10.64, 1.11, 10.55], "O57": [4.25, 10.2, 7.05], "O58": [8.82, 10.91, 9.17], "O59": [4.41, 8.71, 4.84], "O60": [7.68, 6.39, 6.2], "O61": [1.29, 9.88, 2.48], "O62": [11.31, 11.01, 8.44], "O63": [7.36, 8.97, 9.81], "O64": [6.49, 8.84, 6.5], "O65": [10.79, 8.93, 5.56], "O66": [0.68, 2.49, 9.22], "O67": [7.64, 2.49, 0.63], "O68": [10.43, 9.51, 2.14], "O69": [8.31, 6.04, 2.57], "O70": [6.32, 7.25, 3.83], "Si71": [7.95, 4.17, 11.35], "Si72": [6.58, 1.28, 0.72], "Si73": [6.5, 7.27, 6.83], "Si74": [11.42, 4.7, 5.72], "Si75": [4.72, 7.48, 3.86], "Si76": [5.26, 1.36, 10.18], "Si77": [3.51, 6.12, 2.35], "Si78": [9.15, 8.89, 1.35], "Si79": [1.83, 10.48, 3.87], "Si80": [2.94, 2.93, 6.01], "Si81": [4.4, 1.12, 4.25], "Si82": [6.09, 8.05, 9.62], "Si83": [3.78, 10.1, 8.61], "Si84": [0.57, 9.61, 8.66], "Si85": [5.26, 9.67, 5.84], "Si86": [7.92, 10.36, 10.37], "Si87": [3.96, 8.17, 10.79], "Si88": [9.54, 5.86, 1.53], "Si89": [7.63, 4.78, 6.4], "Si90": [11.87, 8.76, 2.27], "Si91": [0.53, 9.64, 5.71], "Si92": [7.81, 7.39, 3.3], "Si93": [6.11, 3.98, 9.0], "Si94": [10.92, 4.71, 10.96], "Si95": [0.54, 5.82, 3.02], "Si96": [-0.7, 3.27, 1.98], "Si97": [10.08, 0.9, 9.03], "Si98": [10.47, 7.53, 4.8], "Si99": [3.39, 5.48, 9.53], "Si100": [2.67, 10.72, 10.69], "Si101": [0.36, 1.9, 10.71], "Si102": [11.21, 7.77, 11.09], "Si103": [0.3, 2.05, 4.48], "Si104": [6.72, 1.08, 3.67], "Si105": [1.36, 3.61, 8.29], "Si106": [9.04, 2.97, 4.35], "Si107": [9.17, 3.78, 8.72], "Si108": [1.47, 6.44, 0.34], "Si109": [4.63, 5.24, 6.79], "Fe110": [5.44, 5.73, 11.47]}}, "gap_in_hse06_ev": 5.61, "gap_in_r2scan_ev": 4.63, "levels": [{"charges": "+1/0", "above_valence_edge_in_hse06_ev": 0.39, "below_conduction_edge_in_hse06_ev": 5.22, "above_valence_edge_in_r2scan_ev": 0.18}, {"charges": "0/−1", "above_valence_edge_in_hse06_ev": 1.7, "below_conduction_edge_in_hse06_ev": 3.91, "above_valence_edge_in_r2scan_ev": 1.54, "notes_on_hse06": ["Here the spin changes on the atoms beside the Fe, and hardly on the Fe itself."]}, {"charges": "−1/−2", "above_valence_edge_in_hse06_ev": 4.99, "below_conduction_edge_in_hse06_ev": 0.61, "above_valence_edge_in_r2scan_ev": 4.58}], "vertical_levels": [{"from_charge": "+1", "to_charge": "0", "above_valence_edge_in_hse06_ev": 1.3, "below_conduction_edge_in_hse06_ev": 4.31}, {"from_charge": "0", "to_charge": "−1", "above_valence_edge_in_hse06_ev": 2.9, "below_conduction_edge_in_hse06_ev": 2.7}, {"from_charge": "−1", "to_charge": "0", "above_valence_edge_in_hse06_ev": 0.68, "below_conduction_edge_in_hse06_ev": 4.93}, {"from_charge": "−1", "to_charge": "−2", "above_valence_edge_in_hse06_ev": 5.96, "below_conduction_edge_in_hse06_ev": -0.35, "notes_on_hse06": ["Here it lies within the conduction band."]}, {"from_charge": "−2", "to_charge": "−1", "above_valence_edge_in_hse06_ev": 4.0, "below_conduction_edge_in_hse06_ev": 1.61}], "states_in_hse06": [{"charge": "+1", "unpaired_electrons": 3, "carriers": "on or beside the defect", "lowest_of_the_charges_tried_at_fermi_levels": "below 0.39 eV", "formation_energy_in_r2scan_ev": 5.16, "correction_included_in_hse06_ev": 0.39, "bonds_of_the_added_Fe": "O at 1.75, O at 1.76, N at 1.83, N at 1.86 Å", "atoms_with_most_spin": [{"atom": "Fe110", "spin": 3.53}, {"atom": "N1", "spin": -0.71, "from_the_added_atom_angstrom": 1.9, "bonds": "Si at 1.74, Fe at 1.86, Si at 1.92 Å"}, {"atom": "O24", "spin": 0.25, "from_the_added_atom_angstrom": 1.7, "bonds": "Si at 1.59, Fe at 1.75 Å"}, {"atom": "N8", "spin": -0.15, "from_the_added_atom_angstrom": 4.0, "bonds": "Si at 1.68, Si at 1.74, Si at 1.86 Å"}], "other_minima": [{"uncorrected_energy_over_this_in_hse06_ev": 0.02, "unpaired_electrons": 5}, {"uncorrected_energy_over_this_in_hse06_ev": 0.07, "unpaired_electrons": 5, "carriers": "some trapped elsewhere in the film"}, {"uncorrected_energy_over_this_in_hse06_ev": 0.45, "unpaired_electrons": 1}, {"uncorrected_energy_over_this_in_hse06_ev": 0.56, "unpaired_electrons": 1}, {"uncorrected_energy_over_this_in_hse06_ev": 0.66, "unpaired_electrons": 5, "carriers": "some trapped elsewhere in the film"}], "unpaired_electrons_tried_in_either_method": [1, 3, 5], "starts": {"HSE06": 10, "r²SCAN": 25}, "largest_force_ev_per_angstrom": 0.026, "relaxed_positions_of_atoms_that_moved_over_0.15_angstrom": {"N1": [5.5, 7.13, 11.1], "N8": [4.61, 8.79, 9.68], "N10": [4.9, 4.76, 9.93], "N19": [6.65, 0.35, 10.72], "O21": [3.69, 6.52, 3.89], "O24": [6.66, 4.37, 0.75], "O33": [2.05, 4.69, 9.31], "O38": [3.76, 5.93, 7.93], "O39": [4.42, 5.06, 1.8], "O49": [5.25, 1.87, 0.27], "O51": [3.18, 9.64, 11.68], "O53": [3.81, 7.61, 1.55], "O57": [4.47, 10.17, 7.31], "O59": [4.46, 8.79, 5.07], "O63": [7.45, 8.78, 9.98], "O67": [7.97, 2.2, 0.39], "Si71": [8.01, 3.99, 11.35], "Si72": [6.73, 1.19, 0.68], "Si75": [4.86, 7.36, 4.54], "Si83": [3.83, 10.08, 8.81], "Si85": [5.37, 9.78, 6.0], "Si87": [3.92, 8.2, 11.31], "Fe110": [5.31, 5.35, 11.61]}}, {"charge": "0", "unpaired_electrons": 4, "carriers": "on or beside the defect", "lowest_of_the_charges_tried_at_fermi_levels": "above 0.39 eV and below 1.70 eV", "formation_energy_in_r2scan_ev": 5.34, "bonds_of_the_added_Fe": "O at 1.78, O at 1.82, N at 1.91, N at 1.93 Å", "atoms_with_most_spin": [{"atom": "Fe110", "spin": 4.05}, {"atom": "N1", "spin": -0.52, "from_the_added_atom_angstrom": 1.9, "bonds": "Si at 1.72, Si at 1.91, Fe at 1.91 Å"}, {"atom": "O24", "spin": 0.23, "from_the_added_atom_angstrom": 1.8, "bonds": "Si at 1.57, Fe at 1.78 Å"}, {"atom": "O39", "spin": 0.2, "from_the_added_atom_angstrom": 1.8, "bonds": "Si at 1.58, Fe at 1.82 Å"}], "unpaired_electrons_tried_in_either_method": [0, 2, 4], "starts": {"HSE06": 2, "r²SCAN": 18}, "largest_force_ev_per_angstrom": 0.024, "relaxed_positions_of_atoms_that_moved_over_0.15_angstrom": {"N1": [5.65, 7.2, 11.18], "N8": [4.6, 8.76, 9.61], "N10": [4.9, 4.77, 9.92], "N19": [6.66, 0.34, 10.71], "O21": [3.68, 6.51, 3.88], "O24": [6.74, 4.34, 0.87], "O33": [2.05, 4.69, 9.31], "O38": [3.74, 5.93, 7.92], "O39": [4.33, 4.94, 1.83], "O43": [5.74, 2.36, 8.98], "O49": [5.27, 1.86, 0.26], "O51": [3.25, 9.62, 11.67], "O53": [3.81, 7.55, 1.54], "O57": [4.45, 10.19, 7.28], "O59": [4.46, 8.78, 5.05], "O63": [7.44, 8.81, 9.85], "O67": [8.01, 2.17, 0.35], "Si71": [8.02, 3.98, 11.38], "Si72": [6.75, 1.18, 0.65], "Si75": [4.85, 7.34, 4.52], "Si83": [3.85, 10.07, 8.8], "Si85": [5.36, 9.77, 5.98], "Si87": [3.99, 8.14, 11.28], "Fe110": [5.4, 5.37, 11.69]}}, {"charge": "−1", "unpaired_electrons": 5, "carriers": "on or beside the defect", "lowest_of_the_charges_tried_at_fermi_levels": "above 1.70 eV and below 4.99 eV", "formation_energy_in_r2scan_ev": 6.88, "correction_included_in_hse06_ev": 0.29, "bonds_of_the_added_Fe": "O at 1.80, O at 1.83, N at 1.94, N at 1.97 Å", "atoms_with_most_spin": [{"atom": "Fe110", "spin": 4.19}, {"atom": "O24", "spin": 0.2, "from_the_added_atom_angstrom": 1.8, "bonds": "Si at 1.56, Fe at 1.80 Å"}, {"atom": "O39", "spin": 0.18, "from_the_added_atom_angstrom": 1.8, "bonds": "Si at 1.57, Fe at 1.83 Å"}, {"atom": "N10", "spin": 0.14, "from_the_added_atom_angstrom": 2.0, "bonds": "Si at 1.70, Si at 1.72, Fe at 1.97 Å"}], "unpaired_electrons_tried_in_either_method": [1, 3, 5], "starts": {"HSE06": 1, "r²SCAN": 24}, "largest_force_ev_per_angstrom": 0.018, "relaxed_positions_of_atoms_that_moved_over_0.15_angstrom": {"N10": [4.9, 4.73, 9.92], "N19": [6.65, 0.36, 10.72], "O21": [3.76, 6.13, 4.09], "O24": [6.76, 4.57, 0.8], "O39": [4.24, 4.94, 1.67], "O43": [5.75, 2.33, 8.97], "O63": [7.42, 8.94, 9.66], "O67": [7.89, 2.25, 0.43], "Si77": [3.46, 6.04, 2.47], "Fe110": [5.4, 5.59, 11.62]}}, {"charge": "−2", "unpaired_electrons": 4, "carriers": "on or beside the defect", "lowest_of_the_charges_tried_at_fermi_levels": "above 4.99 eV", "formation_energy_in_r2scan_ev": 11.46, "correction_included_in_hse06_ev": 1.31, "bonds_of_the_added_Fe": "O at 1.91, O at 1.95, N at 2.02, N at 2.09 Å", "atoms_with_most_spin": [{"atom": "Fe110", "spin": 3.64}], "unpaired_electrons_tried_in_either_method": [0, 2, 4], "starts": {"HSE06": 1, "r²SCAN": 16}, "largest_force_ev_per_angstrom": 0.027, "relaxed_positions_of_atoms_that_moved_over_0.15_angstrom": {"N1": [5.63, 7.51, 11.13], "N10": [4.87, 4.68, 9.88], "N19": [6.66, 0.33, 10.72], "O21": [3.74, 6.13, 4.1], "O24": [6.8, 4.45, 0.97], "O39": [4.19, 4.73, 1.78], "O43": [5.83, 2.31, 8.95], "O49": [5.21, 1.81, 0.22], "O53": [4.15, 7.5, 2.29], "O63": [7.44, 8.96, 9.57], "O67": [7.95, 2.19, 0.35], "Si71": [7.97, 4.04, 11.43], "Si72": [6.7, 1.2, 0.63], "Si77": [3.49, 5.93, 2.47], "Fe110": [5.4, 5.58, 11.69]}}], "notes_on_the_results": {"warnings": ["HSE06 often shares a hole between two O in silica, as at five of our six sites of Al there, where spin resonance finds it on one."]}}